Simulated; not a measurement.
{"formula": "Rb2BiCuBr6", "space_group": "Fm-3m", "property": "orbital make-up of the electronic states", "method": {"name": "r²SCAN+rVV10, with Löwdin's projections of the states", "program": "our DFT code", "known_error": "In our tests on 61 crystals, our DFT code and VASP agreed within 0.05 eV on a centre and 1 point on a share nine times in ten, but another choice of orbitals often changes a share by 10 to 60% of itself, and typically moves a centre by 0.1 eV, or by 0.3 for an early metal's d and 0.7 for a metal's p."}, "notes": ["Our DFT code projects the states on free atoms' orbitals, made orthogonal by Löwdin's method, and our own script averages over energy, so counts and shares are approximate.", "A shell's centre is the mean energy of the middle 80% of its filled states, over all its element's atoms, and its marks are the means around their 10% and 90% points. Its count includes its share of the bonds, so a formally empty shell has one too.", "Energies are from the valence-band top, and states are counted down to −12 eV, or −17 for Rb 4p, Bi 6s, Bi 6p and Br 4p. A shell may have gaps between its marks, so its centre is a mean and needn't be a level. Weight in a distant band can pull a mark far out, and the centre too.", "The shares of the highest filled and the lowest empty state are means over any states that are degenerate with them. Those within 0.3 eV can differ, since a flatter band nearby can outweigh that state.", "The rest of the states lies in shells that aren't named, such as most elements' outer s, or in no orbital, as between the atoms. Most metals' empty p shells aren't projected on, so their neighbours' counts and shares take in part of that weight.", "These states are calculated without spin–orbit coupling, which would split Bi 6p, Br 4p and Rb 4p.", "The remaining notes are on the crystal's structure and ground state.", "r²SCAN binds monovalent Cu in halides too weakly against divalent Cu and the metal, by 0.3 to 0.5 eV for each Cu atom in our tests against measurement. So it makes the real CuCl, CuBr and CuI unstable, and halides with less Cu too stable.", "r²SCAN+rVV10 puts Cu's and Ag's filled d levels too high, so such a compound's gap is typically 1 to 2 eV too narrow, and can close.", "With spin–orbit coupling a gap in r²SCAN+rVV10 is usually too narrow, so it needn't be nearer the real one than the gap without."], "structure": {"cell": {"a": 10.883}, "sites": [["Rb", "8c", 0.25, 0.25, 0.25], ["Bi", "4a", 0, 0, 0], ["Cu", "4b", 0.5, 0.5, 0.5], ["Br", "24e", 0.2613, 0, 0]], "relaxed_in": "r²SCAN+rVV10", "starting_structure": "a calculated one from the Alexandria database"}, "values": {"filled_shells": {"Rb 4p": {"electrons_per_atom": 6.0, "centre_eV": -11.28, "lower_mark_eV": -11.3, "upper_mark_eV": -11.3}, "Bi 6s": {"electrons_per_atom": 2.0, "centre_eV": -10.84, "lower_mark_eV": -14.3, "upper_mark_eV": -3.9}, "Bi 6p": {"electrons_per_atom": 2.1, "centre_eV": null, "lower_mark_eV": null, "upper_mark_eV": -1.4}, "Cu 3d": {"electrons_per_atom": 9.8, "centre_eV": -1.33, "lower_mark_eV": -3.3, "upper_mark_eV": -0.6}, "Br 4p": {"electrons_per_atom": 5.5, "centre_eV": -3.19, "lower_mark_eV": -5.0, "upper_mark_eV": -2.0}}, "shares_within_0.3_eV_of_the_valence_band_top_percent": {"Cu 3d": 55, "Br 4p": 36, "Bi 6s": 4, "Bi 6p": 2, "the rest": 2}, "shares_within_0.3_eV_of_the_conduction_band_bottom_percent": {"Bi 6p": 56, "Br 4p": 9, "Cu 3d": 1, "the rest": 34}, "shares_of_the_highest_filled_state_percent": {"Cu 3d": 53, "Br 4p": 40, "Bi 6s": 5, "the rest": 1}, "shares_of_the_lowest_empty_state_percent": {"Bi 6p": 57, "Br 4p": 5, "Cu 3d": 1, "the rest": 37}}, "ground_state": {"method": "r²SCAN+rVV10", "program": "our DFT code", "energy_above_hull_meV_per_atom": 39, "magnetic_order": "none"}, "notes_on_the_results": {"notes": ["Part of Bi 6p lies far down, among the s bands, which pull its lower mark down to −14.2 eV, and can pull its centre too, which comes out at −5.54 eV, so neither is given as a value.", "The highest energy at which Rb 4p holds most of the states is −11.26 eV, with no empty range between that and the next filled states."]}, "run_times": {"this_property": ["Our DFT code, r²SCAN+rVV10 single point with density of states (10 atoms, 4×4×4 k-mesh, 9×9×9 k-mesh for the density of states): 7 s on 16 vCPUs (AMD EPYC)."]}}